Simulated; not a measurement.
{"formula": "MgFeAs2O7", "space_group": "P2_1/c", "property": "magnetic ground state among collinear orders", "method": {"name": "r²SCAN+U (U = 2.5 eV on Fe)", "program": "dft", "known_error": "On oxides and halides with a U in our tests, it told rightly whether a magnet has a net moment or is an antiferromagnet in 158 of 184, missed measured ordered moments by 0.3 μB on average, and gave an order to 10 of 11 that really have none. Its competing phases and elements may have used any of our builds. Put on one zero, their energies agreed within 0.13 meV per atom in nine of ten, but about one magnetic run in fifty ended in another state."}, "notes": ["The moments are spins alone, and a site's is that within a sphere whose radius is about 0.4 of its atom's shortest bond.", "A label such as O3 counts that element's sites, in the structure's order.", "In our tests on oxides, the gap in r²SCAN with a U missed measured ones by 0.5 eV on average, and was about as often too wide as too narrow."], "caution": "Some of these results are doubtful; see the notes after them.", "structure": {"cell": {"a": 7.255, "b": 8.591, "c": 9.548, "beta": 114.83}, "sites": [["Mg", "4e", 0.2325, 0.067, 0.114], ["Fe", "4e", 0.298, 0.0596, 0.6687], ["As", "4e", 0.0467, 0.7366, 0.7301], ["As", "4e", 0.4783, 0.7296, 0.0365], ["O", "4e", 0.0135, 0.59, 0.6068], ["O", "4e", 0.1381, 0.2504, 0.7096], ["O", "4e", 0.0995, 0.596, 0.1691], ["O", "4e", 0.248, 0.6678, 0.8958], ["O", "4e", 0.3605, 0.2419, 0.5484], ["O", "4e", 0.4486, 0.6003, 0.6112], ["O", "4e", 0.4758, 0.0822, 0.3389]], "relaxed_in": "r²SCAN+U (U = 2.5 eV on Fe)", "starting_structure": "a calculated one from the Materials Project"}, "values": {"magnetic_order": "antiferromagnetic", "kind_of_order_is_decided_in_this_method": true, "net_moment_μB_per_formula_unit": 0.0, "site_moments_μB": {"Fe": [3.37, -3.37], "O3": [0.03, -0.03]}, "list_of_orders": [{"order": "the ground state's order (spins opposed in all of the Fe–Fe pairs at 4.29 Å, all at 5.06 Å and all at 5.29 Å)", "energy_meV_per_magnetic_atom": -2.5}, {"order": "spins opposed in none of the Fe–Fe pairs at 4.29 Å, none at 5.06 Å and all at 5.29 Å", "energy_meV_per_magnetic_atom": -2.5}, {"order": "spins opposed in all of the Fe–Fe pairs at 4.29 Å, none at 5.06 Å and none at 5.29 Å", "energy_meV_per_magnetic_atom": -2.1}, {"order": "spins opposed in none of the Fe–Fe pairs at 4.29 Å, all at 5.06 Å and none at 5.29 Å", "energy_meV_per_magnetic_atom": -1.7}, {"order": "parallel spins", "energy_meV_per_magnetic_atom": 0}]}, "ground_state": {"method": "r²SCAN+U", "program": "dft", "energy_above_hull_meV_per_atom": 7}, "notes_on_the_results": {"notes": ["By their coarse meshes of k-points, the list's energies can be several meV off.", "The crystal's relaxation moved far from the starting structure.", "Spins are opposed in all of the Fe–Fe pairs at 4.29 Å and in all at 5.06 Å. The spins form alternating (100) layers, 2.7 to 3.9 Å apart.", "This is the lowest state found from 14 collinear starts. The list's distances and energies, per Fe, are from rougher runs with fewer k-points, on the structure relaxed from parallel spins. With the full k-points, and relaxed only where that promised a gain, this state lies 2.5 meV per Fe below parallel spins. Relaxing this order promised next to no gain, so its structure is the one to which the parallel start relaxed. The list leaves out further states, from −1.7 up.", "The electrons with a U may settle in several states, and this is the lowest that a search found in this cell."]}}